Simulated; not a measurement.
{"formula": "KCu2NbSe4", "space_group": "Ama2", "property": "point defect", "of": {"defect": "Cu on K's site"}, "method": {"name": "r²SCAN+rVV10 supercell at one k-point, searched from several starting structures in PBEsol, corrected for its size, and set against HSE06's band edges", "program": "VASP 6.6.1, with our DFT code for the band edges and the permittivity, and pydefect 0.10.1 for the correction"}, "notes": ["Charges from +2 to −2 were calculated, in a supercell of 48 atoms whose images lie 9.5 Å apart. There, at one mean-value k-point, away from Γ, VASP relaxed 17 defect structures with PBEsol, and then, with r²SCAN+rVV10, the best at each charge that the defect held. A relaxation stops, often at its first step in the second functional, once it is predicted to gain under 4 meV more in the first or 8 meV in the second, and that gain is counted. One that runs out of steps may have up to 50 meV left. The size correction (after Kumagai and Oba) uses a static permittivity of 8.4 to 14.1 by axis.", "Where Cu has a partly filled d or f shell, its levels are less sure, since r²SCAN misplaces such a shell.", "The remaining notes are on the crystal's structure and ground state.", "r²SCAN+rVV10 puts Cu's and Ag's filled d levels too high, so such a compound's gap is typically 0.6 to 1.1 eV too narrow, and can close."], "structure": {"cell": {"a": 7.62, "b": 18.814, "c": 5.639}, "sites": [["K", "4b", 0.25, 0.1822, 0], ["Cu", "4a", 0, 0, 0.2634], ["Cu", "4b", 0.25, 0.3929, 0.2453], ["Nb", "4b", 0.25, 0.3895, 0.7454], ["Se", "4b", 0.25, 0.2868, 0.4904], ["Se", "4b", 0.25, 0.4972, 0.4972], ["Se", "8c", 0.0089, 0.1076, 0.4964]], "relaxed_in": "r²SCAN+rVV10", "starting_structure": "a measured one from the Crystallography Open Database"}, "values": {"host_band_gap_eV": 2.21, "stable_charges": [0, -1], "transition_levels": [{"charges": "0/-1", "above_valence_band_eV": 2.1, "below_conduction_band_eV": 0.12}], "formation_energy_with_fermi_level_at_valence_band_top_eV": {"0": 1.13, "-1": 3.23, "-2": 6.06}, "formation_energy_with_fermi_level_in_mid_gap_eV": 1.13, "growth_for_these_energies": {"favours_the_defect": "most", "chemical_potentials_from_elements_at_0_K_eV": {"Cu": -0.35, "K": -2.43}, "in_equilibrium_with": ["solid Cu₃NbSe₄ from the Materials Project"]}, "opposite_growth": {"chemical_potentials_from_elements_at_0_K_eV": {"Cu": 0.0, "K": -2.01}, "in_equilibrium_with": ["solid K₃Cu₃Nb₂Se₈ from the Materials Project"], "adds_to_formation_energy_eV": 0.07}, "unpaired_electrons": {"0": 0, "-1": 1}}, "ground_state": {"method": "r²SCAN+rVV10", "program": "our DFT code", "energy_above_hull_meV_per_atom": 0, "magnetic_order": "none"}, "notes_on_the_results": {"notes": ["Aligned by the mean electrostatic potential, HSE06's valence-band top lies 0.42 eV below r²SCAN+rVV10's, and its conduction-band bottom 0.21 eV above r²SCAN+rVV10's, whose gap is 1.59 eV with the supercell's settings. Unless it is said below, a deep level stays put while those edges move, so its depth changes by that edge's shift.", "At a charge of 0, it has 3 Se at 2.35 to 2.39 Å and 1 Nb at 2.77 Å, where K had 9 Se at 3.39 to 3.85 Å (of which 7 Se are now 3.90 to 6.13 Å away), and lies 2.8 Å off the site. At a charge of −1, with one unpaired electron and 56% of the atoms' spin on one Nb, it has 3 Se at 2.35 to 2.38 Å and 1 Nb at 2.79 Å, where K had 9 Se at 3.39 to 3.85 Å (of which 7 Se are now 3.90 to 6.15 Å away), and lies 2.8 Å off the site.", "At a charge of −2, where it isn't stable, the last carriers may be the band's own, which only so small a cell holds near the defect. The level (0/−1) lies inside r²SCAN's own conduction band, and would leave the gap if it moved with that edge to HSE06's. At a charge of 0 and −1 it has moved so far that it is really an interstitial beside a vacancy. An electron that might trap itself beside it wasn't sought. Only the nearest neighbours are listed, so longer bonds may be left out."], "on_the_method": {"known_error": "This sort of defect wasn't checked systematically, but donors' levels deeper than 0.1 eV were 0.4 eV from measured ones on average, and anion vacancies' 0.6 eV; formation energies were 0.5 eV off for Schottky and Frenkel pairs, nearly all in halides, and a like calculation of neutral oxygen vacancies was 0.8 eV off."}}, "run_times": {"this_property": ["Our DFT code, r²SCAN single point, 2 runs (16 atoms): 21 s (24 k-points) and 43 s (120 k-points) on 4 vCPUs (AMD EPYC).", "Our DFT code, r²SCAN single point with band energies (16 atoms, 24 k-points, bands at 50 k-points): 20 s on 16 vCPUs (AMD EPYC).", "Our DFT code, r²SCAN single point with band energies (16 atoms, 24 k-points, bands at 18 k-points): 38 s on 4 vCPUs (AMD EPYC).", "Our DFT code, HSE06 single point with band energies (16 atoms, 36 k-points, bands at 3 k-points): 4.2 min on 16 vCPUs (AMD EPYC).", "Our DFT code, r²SCAN single point with band energies (16 atoms, 48 k-points, bands at 4 k-points): 33 s on 4 vCPUs (Intel Xeon).", "Our DFT code, r²SCAN DFPT Γ-point phonons, permittivity and Born charges with their ground state (16 atoms, 48 k-points, further k-points of its own for the field's response): 1.9 min on 16 vCPUs (AMD EPYC).", "Our DFT code, r²SCAN DFPT Γ-point phonons with their ground state (16 atoms, 162 k-points): 2.4 min on 16 vCPUs (AMD EPYC).", "pydefect, finite-size charge corrections, 16 runs: 2 to 5 s each on 4 vCPUs (AMD EPYC), summing to 46 s.", "Its runs, timed or not, include those on the perfect crystal, and any on an element, but not those behind its hull of competing phases."]}}